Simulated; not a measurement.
{"formula": "KSn2(AsO4)3", "space_group": "R-3c", "property": "band gap", "method": {"name": "HSE06, without phonons or spin–orbit coupling, but for the values that name the coupling", "program": "dft", "known_error": "In our tests on crystals other than halides to which it gave 4 to 6 eV, HSE06 missed 14 measured band gaps by 0.4 eV on average, nearly always too narrow, and 28 edges of absorption by as much, either way."}, "notes": ["The change that spin–orbit coupling makes to the gap is from HSE06 made self-consistent with it."], "caution": "The crystal's structure or ground state is in some doubt; see the notes after the results.", "values": {"band_gap_eV": 4.17, "gap_type": "direct", "valence_top_at": "Γ", "conduction_bottom_at": "Γ", "least_direct_gap_eV": 4.17, "band_gap_with_spin_orbit_eV": 4.17, "least_direct_gap_with_spin_orbit_eV": 4.17}, "structure": {"cell": {"a": 8.87, "c": 24.298}, "sites": [["K", "6b", 0, 0, 0], ["Sn", "12c", 0, 0, 0.1491], ["As", "18e", 0.2828, 0, 0.25], ["O", "36f", 0.0323, 0.1895, 0.905], ["O", "36f", 0.0637, 0.2157, 0.1945]], "relaxed_in": "r²SCAN", "starting_structure": "a calculated one from the Materials Cloud three-dimensional crystals database, as copied in the data set Massive Atomic Diversity"}, "ground_state": {"method": "r²SCAN", "program": "dft", "energy_above_hull_meV_per_atom": 13, "band_gap_eV": 3.0, "band_gap_with_spin_orbit_eV": 3.0, "magnetic_order": "none"}, "notes_on_the_results": {"notes": ["The remaining notes are on the crystal's structure and ground state.", "The crystal lies 13 meV per atom above another structure of this formula, one built by analogy with a form of KSn₂P₃O₁₂, in space group R-3."]}, "run_times": {"this_property": ["HSE06 single point with band energies (36 atoms, 16 k-points, bands at 2 k-points): 49 s on 16 vCPUs (AMD EPYC).", "HSE06 single point (36 atoms, 2×2×2 k-mesh): 17 s on 16 vCPUs (AMD EPYC).", "HSE06+SOC single point (36 atoms, 2×2×2 k-mesh): 94 s on 32 vCPUs (Intel Xeon).", "Together these used 68 vCPU-minutes."]}}